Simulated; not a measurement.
{"formula": "BaAg2HfSe4", "space_group": "I222", "property": "large polarons", "method": {"name": "r²SCAN+rVV10, by Fröhlich's model and Feynman's solution of it, from the band masses, the Born charges and the vibrations at Γ, with the response to a field in r²SCAN", "program": "dft", "known_error": "In our tests on six simple semiconductors and halides, the electrons' coupling lay within 20% of the value that follows from measurements in five (listed by Devreese, arXiv:cond-mat/0004497) and was half of it in CuCl (whose measured phonon we took from memory), and holes, edges of d or f bands and compounds of Pb, Bi or Po weren't tested."}, "notes": ["Spin–orbit coupling is left out. Where an edge is made of the levels of Hf or Se, other than s levels, it can change that carrier's mass severalfold, and the other values change with the mass.", "Masses are in electron masses, at the polar phonons' energy from each band edge, and α is the Fröhlich coupling. The model leaves out short-range forces, which can trap a carrier whatever its α.", "Here k is in the reciprocal vectors of the cell that is given.", "The remaining notes are on the crystal's structure and ground state.", "r²SCAN+rVV10 puts Cu's and Ag's filled d levels too high, so such a compound's gap is typically 0.6 to 1.1 eV too narrow, and can close."], "caution": "Some of these results are doubtful; see the notes after them.", "structure": {"cell": {"a": 6.865, "b": 7.573, "c": 8.509}, "sites": [["Ag", "4i", 0, 0, 0.333], ["Ba", "2b", 0.5, 0, 0], ["Hf", "2d", 0, 0.5, 0], ["Se", "8k", 0.1996, 0.2998, 0.8271]], "relaxed_in": "r²SCAN+rVV10", "starting_structure": "a calculated one from the Alexandria database"}, "values": {"electron_frohlich_coupling": null, "electron_polaron_binding_meV": null, "electron_polaron_mass_m_e": null, "hole_frohlich_coupling": null, "hole_polaron_binding_meV": null, "hole_polaron_mass_m_e": null, "mean_longitudinal_polar_phonon_meV": null}, "ground_state": {"method": "r²SCAN+rVV10", "program": "dft", "energy_above_hull_meV_per_atom": 91, "magnetic_order": "none"}, "notes_on_the_results": {"notes": ["A polar vibration is so soft that the coupling depends on small errors in the forces. The lowest polar one lies at 31 cm⁻¹, and its kinetic energy is 57% Ag, 24% Ba and 17% Se. Adding (2.5 meV)² to the square of each vibration's energy changes the coupling by more than our limit of 8%.", "ε∞ is 6.83 and ε₀ is 13.0, and 1/ε∞ − 1/ε₀, as a mean over directions, is 0.0695. The longitudinal polar modes that screen most lie between 6 and 31 meV. One mean stands for them only roughly. Of all this, only ε∞ counts as a value.", "Electrons, at Γ: the conductivity mass is 0.62, and α uses ⟨√m⟩² = 0.62. Summed over the polar modes, α is 1.78, and with a mean phonon of 14 meV the length √(ħ/2mω) is 20.7 Å. The polaron is bound by 26.2 meV, and its mass is 0.86. None of these numbers for the electrons counts as a value, since they rest on that soft vibration, and since in r²SCAN+rVV10 another valley at a point near k = (0.66, 0, 0), or a flat stretch of the band, lies within 0.05 eV of their edge, and the model leaves that out.", "Holes, at the zone-boundary point k = (0, 0, 1): the conductivity mass is 0.34, and α uses ⟨√m⟩² = 0.34. Summed over the polar modes, α is 1.32, and with a mean phonon of 14 meV the length √(ħ/2mω) is 27.8 Å. The polaron is bound by 19.2 meV, and its mass is 0.43. None of these numbers for the holes counts as a value, since they rest on that soft vibration.", "With so narrow a calculated gap, ε∞ and a light band's mass can be far off, and the polarons' values with them."]}, "run_times": {"this_property": ["r²SCAN+rVV10 finite-difference Γ-point phonons with their ground state (8 atoms, 108 k-points): 50 s on 16 vCPUs (AMD EPYC).", "r²SCAN DFPT permittivity and Born charges with their ground state (8 atoms, 108 k-points, further k-points of its own for the field's response): 54 s on 16 vCPUs (AMD EPYC).", "r²SCAN+rVV10 single point with band energies, 5 runs (8 atoms, 108 k-points): from 20 s (bands at 10 k-points) to 37 s (bands at 56 k-points) on 4 vCPUs (Intel Xeon), summing to 2.5 min.", "Together these used 38 vCPU-minutes."]}}